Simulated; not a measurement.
{"material": "GaSe on WTeS", "family": "stacked monolayers of unlike semiconductors", "design": {"first": "WTeS", "second": "GaSe"}, "what": "The band offsets of one monolayer on another. The barrier for an electron is the second sheet's conduction edge less the first's, and for a hole the first's valence edge less the second's. Where a sheet's two faces are of different elements, the one named last faces the other sheet. A polar sheet's free structure may be given either way up. No sheet's stability was tested. Structures are Cartesian, in Å.", "method": "Each free sheet is relaxed in r²SCAN+rVV10 within its structure type, after a rough relaxation in PBEsol. Its band edges against the vacuum are HSE06's, with r²SCAN's shift by spin–orbit coupling. A slightly strained common cell, relaxed in r²SCAN+rVV10, adds the dipole that joining makes. It stands for a twisted or incommensurate stack, on which the spacing and binding depend. The sheets' mixing of states and screening of each other are left out, as are excitons, and an alloy is one ordered cell. All is in VASP, without spin polarisation.", "check_against_measurements": {"summary": "No barrier for electrons was scored against a measurement in this family. Five between dichalcogenides of Mo, W or Pt were missed by 0.07 eV on average (Baranowski 2017, Li 2021, Catanzaro 2023, Zhao 2024, Zhang 2025). The one that was found for another sheet, from MoS₂ into BN, is converted from two measurements for holes that disagree (Xing 2020, Huberich 2026), and the calculation is 1.3 eV under their mean. The barrier for holes failed its check, mostly through doubtful measurements that it missed by up to 2.8 eV, as from WSe₂ into SnS₂ (Zribi 2019). It was 0.4 to 0.5 eV too small into BN from three dichalcogenides (Ulstrup 2019, Sushko 2020, Magorrian 2022), and 0.4 too large from MoSe₂ into PbI₂ (Xiao 2020). From WS₂ into GaS it is 0.97 eV, against 0.58 for stoichiometric GaS and 0.92 for a sulphur-poor film (Lu 2021). The least change below is a guess from those misses. No binding energy was checked.", "properties": {"barrier for electrons": {"bar": "unchecked", "least_change_taken_as_resolved": "0.6 eV"}}, "failed": {"barrier for holes": "an error in a change of 1.12 eV, against a bar of 0.35 and 1.07 for predicting no change, mostly through three doubtful measurements among nine"}}, "caution": "Some of these results are doubtful; see the notes after them.", "first": {"name": "WTeS", "formula": "WTeS", "structure_type": "trigonal prisms, like MoS₂", "edges_against_the_facing_vacuum_eV": {"r2SCAN": {"valence": -5.868, "conduction": -4.512}, "HSE06": {"valence": -6.12, "conduction": -4.383}, "HSE06_with_spin_orbit_shift": {"valence": -6.078, "conduction": -4.428}}, "edges_in_this_cell's_zone": ["0.06 Å⁻¹ from Γ", "K"], "gap_eV": 1.649, "least_direct_gap_eV": 1.746, "vacuum_rise_from_far_to_facing_side_eV": 1.481, "before_relaxing": {"symbols": ["S", "W", "Te"], "cell": [[3.1702, 0.0, 0.0], [-1.5851, 2.745474, 0.0], [0.0, 0.0, 17.635568]], "positions": [[0.0, 1.830316, 7.0], [0.0, 0.0, 8.583144], [0.0, 1.830316, 10.635568]]}, "relaxed": {"symbols": ["S", "W", "Te"], "cell": [[3.349885, 0.0, 0.0], [-1.674943, 2.901086, 0.0], [0.0, 0.0, 17.371237]], "positions": [[-0.0, 1.934057, 7.0], [-0.0, 0.0, 8.476005], [-0.0, 1.934057, 10.371237]]}}, "second": {"name": "GaSe", "formula": "GaSe", "structure_type": "like GaSe, with pairs of bonded cations", "edges_against_the_facing_vacuum_eV": {"r2SCAN": {"valence": -6.069, "conduction": -3.491}, "HSE06": {"valence": -6.356, "conduction": -3.353}, "HSE06_with_spin_orbit_shift": {"valence": -6.333, "conduction": -3.35}}, "edges_in_this_cell's_zone": ["0.28 Å⁻¹ from Γ", "Γ"], "gap_eV": 2.983, "least_direct_gap_eV": 3.05, "vacuum_rise_from_far_to_facing_side_eV": 0.0, "before_relaxing": {"symbols": ["Se", "Ga", "Ga", "Se"], "cell": [[3.7268, 0.0, 0.0], [-1.8634, 3.227503, 0.0], [0.0, 0.0, 18.655148]], "positions": [[0.0, 2.151669, 7.0], [0.0, 0.0, 8.107574], [0.0, 0.0, 10.547574], [0.0, 2.151669, 11.655148]]}, "relaxed": {"symbols": ["Se", "Ga", "Ga", "Se"], "cell": [[3.751026, 0.0, 0.0], [-1.875513, 3.248484, 0.0], [0.0, 0.0, 18.760122]], "positions": [[-0.0, 2.165656, 7.0], [-0.0, 0.0, 8.164081], [-0.0, 0.0, 10.596041], [-0.0, 2.165656, 11.760122]]}}, "alignment": "type I, with both carriers lowest in WTeS", "barriers_from_first_into_second_eV": {"electron": 1.021, "hole": 0.312}, "stack": {"principal_strains": [[-0.015, -0.015], [0.0157, 0.0157]], "spacing_A": 3.456, "rigid_binding_meV_per_A2": 14.9, "rise_of_second_sheet_by_the_dipole_eV": -0.057, "before_relaxing": {"symbols": ["S", "W", "Te", "S", "W", "Te", "S", "W", "Te", "S", "W", "Te", "Se", "Ga", "Ga", "Se", "Se", "Ga", "Ga", "Se", "Se", "Ga", "Ga", "Se"], "cell": [[6.599148, 0.0, 0.0], [-3.299574, 5.71503, 0.0], [0.0, 0.0, 25.470359]], "positions": [[0.0, 1.90501, 10.371237], [0.0, 0.0, 8.895232], [0.0, 1.90501, 7.0], [-1.649787, 4.762525, 10.371237], [-1.649787, 2.857515, 8.895232], [-1.649787, 4.762525, 7.0], [3.299574, 1.90501, 10.371237], [3.299574, 0.0, 8.895232], [3.299574, 1.90501, 7.0], [1.649787, 4.762525, 10.371237], [1.649787, 2.857515, 8.895232], [1.649787, 4.762525, 7.0], [2.509716, 0.17, 18.470359], [3.609574, 2.07501, 17.306278], [3.609574, 2.07501, 14.874318], [2.509716, 0.17, 13.710237], [-0.789858, 2.07501, 18.470359], [0.31, 3.98002, 17.306278], [0.31, 3.98002, 14.874318], [-0.789858, 2.07501, 13.710237], [2.509716, 3.98002, 18.470359], [0.31, 0.17, 17.306278], [0.31, 0.17, 14.874318], [2.509716, 3.98002, 13.710237]]}, "relaxed": {"symbols": ["S", "W", "Te", "S", "W", "Te", "S", "W", "Te", "S", "W", "Te", "Se", "Ga", "Ga", "Se", "Se", "Ga", "Ga", "Se", "Se", "Ga", "Ga", "Se"], "cell": [[6.599148, 0.0, 0.0], [-3.299574, 5.71503, 0.0], [0.0, 0.0, 25.590642]], "positions": [[0.004105, 1.903337, 10.405549], [-0.001985, -0.00209, 8.91688], [-0.000721, 1.904377, 7.0], [-1.653659, 4.758105, 10.41368], [-1.650767, 2.855502, 8.917895], [-1.651541, 4.761169, 7.000162], [3.299214, 1.905275, 10.417794], [3.29477, 0.000883, 8.918185], [3.298434, 1.904542, 7.000434], [1.643808, 4.765763, 10.410548], [1.650837, 2.858554, 8.917329], [1.647174, 4.762659, 7.000013], [2.510413, 0.169114, 18.590642], [3.61083, 2.075203, 17.448576], [3.610956, 2.07628, 15.011047], [2.513726, 0.173871, 13.86379], [-0.788479, 2.074769, 18.589558], [0.312286, 3.98079, 17.448438], [0.312978, 3.983233, 15.005873], [-0.796518, 2.077083, 13.873193], [2.510625, 3.98018, 18.590393], [0.312165, 0.170376, 17.448338], [0.313603, 0.170985, 15.005192], [2.514767, 3.97533, 13.866415]]}}, "notes_on_the_results": {"warnings": ["One barrier is too near zero for this method to settle the type of alignment."]}, "run_times": ["r²SCAN+rVV10 relaxation of a free sheet in VASP, on 10×10 k-points (3 atoms): 247 s on 16 vCPUs (Intel Xeon).", "r²SCAN and HSE06 bands of a free sheet in VASP, on 18×18 k-points (3 atoms): 421 s on 16 vCPUs (AMD EPYC).", "r²SCAN bands of a free sheet with spin–orbit coupling in VASP, on 36×36 k-points (3 atoms): 406 s on 16 vCPUs (Intel Xeon).", "r²SCAN+rVV10 relaxation of a free sheet in VASP, on 9×9 k-points (4 atoms): 320 s on 16 vCPUs (AMD EPYC).", "r²SCAN and HSE06 bands of a free sheet in VASP, on 12×12 k-points (4 atoms): 232 s on 16 vCPUs (AMD EPYC).", "r²SCAN bands of a free sheet with spin–orbit coupling in VASP, on 24×24 k-points (4 atoms): 278 s on 16 vCPUs (AMD EPYC).", "r²SCAN+rVV10 search for the stack's spacing in VASP, on 4×4 k-points (24 atoms): 1,750 s on 16 vCPUs (Intel Xeon).", "r²SCAN+rVV10 relaxation of the stack in VASP, on 4×4 k-points (24 atoms): 896 s on 16 vCPUs (Intel Xeon).", "r²SCAN+rVV10 energy and dipole of the stack in VASP, on 4×4 k-points (24 atoms): 416 s on 16 vCPUs (Intel Xeon).", "r²SCAN+rVV10 energy and dipole of the stack's lower sheet in VASP, on 4×4 k-points (12 atoms): 157 s on 16 vCPUs (AMD EPYC).", "r²SCAN+rVV10 energy and dipole of the stack's upper sheet in VASP, on 4×4 k-points (12 atoms): 259 s on 16 vCPUs (AMD EPYC)."]}